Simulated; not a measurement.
{"film": "amorphous InGaZnO₄ (cooled at 3 K/ps)", "defect": "one added H", "method": "Plane-wave PAW DFT in VASP 6.6.1, with the potentials In_d, Ga_d_GW, Zn, O and H, at 450 eV, in a periodic amorphous cell of about 72 metal atoms, made self-consistent at the one k-point (¼, ¼, ¼). Each run begins with a rough one in PBEsol, which in a charged cell gives a BRMIX warning, as it starts from neutral atoms. Every run is a single point at a structure that r²SCAN relaxed in our DFT code, in a cell that a learned potential had quenched. A defect's structure is a minimum from a search about one site. It needn't be the lowest there, nor its charge the stable one. The cell has one defect for about 100 O, and a uniform background cancels any charge. Its O are matched to the perfect film's by the least movement, which also names any vacant site, and a distance from the defect is from the nearest of that site and its H. r²SCAN and LAK are meta-GGAs, and HSE06 is a screened hybrid. A quadrupole coupling, as NMR sees it, is C_Q = eQV_zz/h, where V_zz is the largest principal value in size of the electric field gradient at the nucleus, with the atoms at rest and no spin. η is that tensor's asymmetry, from 0 to 1, and near 1 the sign of C_Q means little. Q is 2.85783 for ²H, −25.58 for ¹⁷O, 772 for ¹¹⁵In, 107 for ⁷¹Ga and 122 for ⁶⁷Zn, in mb (Pyykkö, Mol. Phys. 116, 1328, 2018), the last good to 8%. The cores are frozen, so their polarisation is left out. The atoms described are any H, any hydroxyl's O, the nearest metal to any H on metal and, where electrons are trapped, the nearby metal or pair of metals whose spheres gain most s electrons in r²SCAN. Beside an H, those must also match the metals that hold the electrons in our DFT code. If that leaves no O or no metal, the most changed one is added, which is that within 4 Å whose 1s level the defect moves most, up or down. In, Ga and Zn count as bonded to O within 2.65, 2.35 and 2.5 Å, and to H within 2.45, 2.2 and 2.25, and H to O within 1.3.", "film's_making": "The film is modelled by 8 cubic, periodic and stoichiometric cells of 168 atoms, with no surface and no hydrogen of their own. A learned potential cooled each from a melt, at 3 K/ps from 1,900 to 700 K, at no pressure. r²SCAN relaxed the cells to zero pressure, though a cube keeps a shear stress of about 1 GPa, and aged them: it put a vacancy (neutral, and +2) or a proton at each O, or a hydride beside each metal atom, relaxed, undid that and relaxed again, and kept any form that was over 0.04 eV lower with no O–O or metal–metal bond. A wider search can still find lower ones. A sputtered or ALD film isn't made so, and its structure may differ.", "known_errors": "Against PySCF's r²SCAN with all electrons in 11 small molecules, the gradients at In, Ga and Zn were on average 10 to 12% too small with the usual potentials, and 2 to 4% with semicore ones, which free the next s and p shells. With either they were about 4% too small at O, and 3% too large at H. In four cells of amorphous InGaZnO₄, semicore potentials raised In's by 10%, Ga's by 9% and Zn's by 4%. No value here is corrected for that. In five defects' cells with the usual potentials, a cutoff of 600 eV or four k-points moved an element's in r²SCAN by under 1% on average. No larger cell was tried, and no second code has repeated a film.", "lab_check": "Against seven measured couplings of Zn, Ga and O in crystalline oxides and hydroxides, r²SCAN's median miss was 20%, which misses our bar of 15%, LAK's 20% and HSE06's 18%. r²SCAN's were 20 to 26% too small at three Ga, 43% at the one Zn, and up to 17% too large at three O. With semicore potentials, which we tried afterwards, its median miss was 18%. We found none at In or H, or in a film.", "series": "Quadrupole couplings: added H atoms in amorphous InGaZnO₄ (cooled at 3 K/ps)", "cell": {"name": "cell 6, site 88", "atoms_with_no_defect": "In24 Ga24 Zn24 O96", "side_Å": 12.9, "film's_density_g/cm³": 5.88}, "charge": "−1", "hydrogen_is": "H on metal", "atoms_within_4_Å_of_the_defect_or_described_below,_by_their_numbers_in_this_cell,_xyz_in_Å": "H 168: 0.00 0.00 0.00; Ga 41: -1.32 -0.97 -0.75; In 4: 0.01 -0.57 1.85; O 81: -1.90 -1.14 1.02; O 160: 2.45 0.42 0.62; O 114: 0.52 2.13 -1.36; O 146: 0.11 -1.78 -1.88; Ga 42: 2.09 1.31 -0.95; O 77: -2.17 0.53 -1.58; O 88: 0.95 -2.35 1.10; In 10: 2.18 -1.75 -0.42; O 167: 2.40 -0.23 -1.99; O 135: 0.72 0.89 3.13; Zn 57: -0.08 3.46 0.04; In 1: -0.92 1.72 -2.89; O 144: -1.82 2.94 0.77; Ga 39: 1.21 -0.99 -3.25; Zn 69: 2.27 1.87 2.15; O 74: -2.53 -2.21 -1.58; O 78: 1.61 3.34 1.14; O 76: -0.48 -1.99 3.36", "about_this_form": ["This form came from a search for H on metal, which usually isn't the lowest at this charge: in r²SCAN a hydroxyl beside a metal–metal bond is often lower.", "The film doesn't go back once this defect is undone, so its changes include a lasting rearrangement."], "nuclei": [{"nucleus": "²H of atom 168", "is": "an H on metal", "neighbours_(and_how_many_O_each_metal_has)": "Ga at 1.80 Å (4 O), In at 1.94 Å (4 O); nearest O at 2.44 and 2.56 Å", "C_Q_MHz": {"r²SCAN": -0.031, "LAK": -0.033, "HSE06": -0.032}, "η": {"r²SCAN": 0.79, "LAK": 0.78, "HSE06": 0.84}}, {"nucleus": "¹⁷O of atom 81", "is": "the most changed O within 4 Å", "neighbours_(and_how_many_O_each_metal_has)": "Ga at 1.87 Å (4 O), In at 2.15 Å (6 O), In at 2.16 Å (4 O)", "from_the_defect_Å": 2.44, "in_the_perfect_film": "Ga at 1.81 Å (4 O), In at 2.09 Å (5 O), In at 2.20 Å (6 O)", "moved_from_there_Å": 0.62, "in_the_perfect_film_in_r²SCAN": {"C_Q_MHz": 5.47, "η": 0.15}, "C_Q_MHz": {"r²SCAN": 3.71, "LAK": 3.36, "HSE06": 3.95}, "η": {"r²SCAN": 0.71, "LAK": 0.77, "HSE06": 0.68}}, {"nucleus": "⁷¹Ga of atom 41", "is": "the nearest metal to an H on metal", "neighbours": "O at 1.87, 1.91, 1.92 and 1.99 Å; H at 1.80 Å; nearest metal Zn at 2.84 Å", "from_the_defect_Å": 1.8, "in_the_perfect_film": "O at 1.81, 1.86, 1.87 and 1.88 Å; nearest metal Zn at 2.79 Å", "moved_from_there_Å": 0.12, "in_the_perfect_film_in_r²SCAN": {"C_Q_MHz": -15.3, "η": 0.62}, "C_Q_MHz": {"r²SCAN": 11.9, "LAK": 12.0, "HSE06": 12.2}, "η": {"r²SCAN": 0.73, "LAK": 0.72, "HSE06": 0.77}}], "other_atoms_within_4_Å": {"columns": "the atom (and its neighbours), its distance from the defect in Å, C_Q in MHz in the perfect film in r²SCAN, the same here in r²SCAN, LAK and HSE06, and η here in r²SCAN", "rows": ["In 4 (4 O and 1 H, was 5 O) 1.94 -229 218 218 232 0.76", "O 160 (InGaZn2, was In2GaZn) 2.57 -3.10 -3.07 -2.90 3.21 0.99", "O 114 (InGaZn) 2.58 4.72 4.67 4.41 4.84 0.72", "O 146 (In2Ga2, was In2Ga) 2.59 -2.93 -2.44 -2.32 -2.49 0.70", "Ga 42 (4 O) 2.64 21.6 -21.0 -21.1 -21.9 0.59", "O 77 (In2GaZn) 2.74 -2.45 -2.54 -2.44 -2.65 0.80", "O 88 (In2Zn2) 2.77 2.97 3.24 2.95 3.48 0.95", "In 10 (6 O) 2.83 237 -294 -291 -310 0.79", "O 167 (In2Ga2) 3.13 -2.40 -2.06 -1.96 -2.12 0.26", "O 135 (InZn3) 3.33 -2.58 -3.36 -3.22 -3.52 0.66", "Zn 57 (4 O) 3.46 -18.6 -17.2 -17.5 -18.1 0.74", "In 1 (6 O) 3.49 87 95 93 101 0.92", "O 144 (InGaZn) 3.54 5.41 5.24 4.84 5.46 0.62", "Ga 39 (4 O) 3.61 24.0 -19.5 -19.7 -20.3 0.79", "Zn 69 (4 O, was 5 O) 3.64 -33.0 -28.3 -28.7 -29.5 0.21", "O 74 (InGaZn2) 3.72 2.91 2.63 2.52 2.73 0.68", "O 78 (InZn3) 3.88 1.62 1.33 1.11 1.46 0.50", "O 76 (InZn3) 3.94 2.65 -2.43 2.36 -2.53 0.98"]}, "run_times": ["r²SCAN ground state, with core levels and field gradients, in VASP, 2 runs (168 to 169 atoms): 755 to 799 s each on 16 vCPUs (AMD EPYC, Intel Xeon).", "LAK ground state, with core levels and field gradients, in VASP (169 atoms): 857 s on 16 vCPUs (AMD EPYC).", "HSE06 ground state, with core levels and field gradients, in VASP (169 atoms): 4,369 s on 16 vCPUs (AMD EPYC)."]}